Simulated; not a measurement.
{"formula": "Zr2TcTl", "space_group": "P4/mmm", "property": "Bader charges", "method": {"name": "r²SCAN, with Bader's analysis of the density", "program": "our DFT code", "known_error": "In our tests on over 100 crystals, our DFT code's and VASP's mean charges of an element differed by 0.01 e in the median, and by about 0.3 e at most, in perchlorates, where our DFT code's match a calculation with all the electrons."}, "notes": ["A Bader charge is not an oxidation state: in a salt it's usually smaller, and in an alloy it also counts how the atoms share the space.", "Our own script averages the atoms' charges, and gives any maximum of the density on a bond between two like atoms of a non-metal or metalloid to those atoms.", "Electrons between the atoms, as in an electride, count as an atom's unless the density has a maximum there.", "The values leave out spin–orbit coupling."], "values": {"mean_charges_e": {"Zr": 1.27, "Tc": -1.54, "Tl": -1.01}, "mean_basin_volumes_Å3": {"Zr": 15.4, "Tc": 23.0, "Tl": 27.3}}, "structure": {"cell": {"a": 3.342, "c": 7.271}, "sites": [["Zr", "2g", 0, 0, 0.2145], ["Tc", "1c", 0.5, 0.5, 0], ["Tl", "1d", 0.5, 0.5, 0.5]], "relaxed_in": "r²SCAN", "starting_structure": "a calculated one from the Alexandria database"}, "ground_state": {"method": "r²SCAN", "program": "our DFT code", "energy_above_hull_meV_per_atom": 0, "magnetic_order": "none"}, "run_times": {"this_property": ["Our DFT code, r²SCAN single point with Bader charges (4 atoms, 2,700 k-points): 37 s on 4 vCPUs (Intel Xeon)."]}}